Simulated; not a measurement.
{"material": "amorphous B₀.₇Sc₀.₃O₀.₉₁N₀.₃₉ on GaN", "family": "amorphous insulators on GaN and silicon carbide", "design": {"channel": "GaN", "host": "B", "guest": "Sc", "share": 0.3, "nitrogen": 0.3}, "what": "one periodic stack of amorphous B₀.₇Sc₀.₃O₀.₉₁N₀.₃₉ and GaN(0001), with two interfaces", "formula": "Ga120Sc18B42H18N146O60", "method": "Quenched from the melt with the learned potential PET-MAD, and partly relaxed in r²SCAN with the channel's inner planes held. The barriers use this stack's line-up, HSE06 edges for the channel, and dielectric-dependent PBE0 edges for the vibrating glass. The channel is two mirrored halves, whose backs are capped with hydrogen and face each other across a gap.", "check_against_measurements": {"summary": "Barriers for holes were compared with 18 photoemission values from three groups, mostly of simple oxides on GaN. A change of insulator within one group's values was 0.63 eV off, against 1.03 eV for predicting no change, but among the metal oxides alone it was hardly better than predicting no change. Barriers for electrons failed the same check (1.6 eV off, no better than no change), and oxynitrides, the interface's own dipole and the other properties are unchecked.", "properties": {"barrier for holes": {"bar": "missed, with an error in a change of 0.63 eV, where 0.5 was allowed and predicting no change gives 1.03", "least_change_taken_as_resolved": "0.65 eV"}}, "failed": {"barrier for electrons": "an error in a change of 1.63 eV, against a bar of 0.50 and 1.60 for predicting no change"}}, "known_limit": "Against 12 measured cases on GaN and SiC, ten of this method's conduction edges were within about 0.8 eV, as often high as low. MgO's was about 3 eV too low, and that of an oxide of Al and Ti 1.5 eV too high. So a change in the barrier for electrons between insulators was no better than predicting none.", "caveats": ["By our own rule, a cell is partly crystallised if its cations' strongest Bragg peak is over half a perfect crystal's. Glassy ones have 0.15 to 0.4 of it, and some lie between.", "The hybrid's gaps of these glasses can miss those of real films by about 2 eV either way. Silica's is 9.9 eV against a measured 8.9 (Afanas'ev and Stesmans, 2000), and MgO's barriers on GaN are 2.3 eV for holes and 0.1 for electrons, against a measured 1.2 and 2.8 (Supardan and colleagues, 2019)."], "quench_ps": 13.8, "partly_crystallised": false, "strongest_bragg_peak_of_the_cations": 0.147, "barriers_ev": {"electrons": 3.21, "holes": -0.191}, "r2scan_gap_at_one_k_point_ev": 0.254, "largest_force_left_ev_angstrom": 0.161, "structure_from_learned_potential": {"lattice_angstrom": [[9.567, 5.524, 0.0], [-9.567, 5.524, 0.0], [0.0, 0.0, 48.815]], "sites_fractional": [["Ga", 0.0027, 0.4972, 0.574], ["Ga", 0.1673, 0.8349, 0.5747], ["Ga", 0.9978, 0.9914, 0.573], ["Ga", 0.1793, 0.3236, 0.573], ["Ga", 0.3294, 0.6651, 0.5745], ["Ga", 0.3251, 0.1702, 0.5731], ["Ga", 0.5002, 0.4968, 0.5771], ["Ga", 0.6624, 0.8259, 0.576], ["Ga", 0.4998, 0.0079, 0.5766], ["Ga", 0.6659, 0.3282, 0.5733], ["Ga", 0.8308, 0.6631, 0.5668], ["Ga", 0.8488, 0.1719, 0.5753], ["N", 0.1645, 0.6662, 0.5614], ["N", 0.3321, 0.0036, 0.561], ["N", 0.1548, 0.152, 0.558], ["N", 0.3371, 0.5017, 0.5623], ["N", 0.4988, 0.8357, 0.564], ["N", 0.5005, 0.3325, 0.5616], ["N", 0.6635, 0.6624, 0.5606], ["N", 0.8302, 0.9958, 0.5638], ["N", 0.6768, 0.1659, 0.5626], ["N", 0.8337, 0.4961, 0.562], ["N", 0.9976, 0.8277, 0.56], ["N", 0.0118, 0.3338, 0.5611], ["Ga", 0.1666, 0.667, 0.5214], ["Ga", 0.3334, 0.0008, 0.5215], ["Ga", 0.1656, 0.1652, 0.5195], ["Ga", 0.3341, 0.5006, 0.5218], ["Ga", 0.4998, 0.8343, 0.5225], ["Ga", 0.4996, 0.3335, 0.5215], ["Ga", 0.664, 0.6659, 0.5206], ["Ga", 0.8329, 0.9997, 0.5221], ["Ga", 0.6677, 0.1654, 0.5219], ["Ga", 0.8335, 0.4979, 0.5205], ["Ga", 0.0019, 0.8346, 0.5201], ["Ga", 0.0016, 0.3328, 0.5213], ["N", 0.0, 0.5, 0.5085], ["N", 0.1667, 0.8333, 0.5085], ["N", 0.0, 0.0, 0.5085], ["N", 0.1667, 0.3333, 0.5085], ["N", 0.3333, 0.6667, 0.5085], ["N", 0.3333, 0.1667, 0.5085], ["N", 0.5, 0.5, 0.5085], ["N", 0.6667, 0.8333, 0.5085], ["N", 0.5, 0.0, 0.5085], ["N", 0.6667, 0.3333, 0.5085], ["N", 0.8333, 0.6667, 0.5085], ["N", 0.8333, 0.1667, 0.5085], ["Ga", 0.0, 0.5, 0.4684], ["Ga", 0.1667, 0.8333, 0.4684], ["Ga", 0.0, 0.0, 0.4684], ["Ga", 0.1667, 0.3333, 0.4684], ["Ga", 0.3333, 0.6667, 0.4684], ["Ga", 0.3333, 0.1667, 0.4684], ["Ga", 0.5, 0.5, 0.4684], ["Ga", 0.6667, 0.8333, 0.4684], ["Ga", 0.5, 0.0, 0.4684], ["Ga", 0.6667, 0.3333, 0.4684], ["Ga", 0.8333, 0.6667, 0.4684], ["Ga", 0.8333, 0.1667, 0.4684], ["N", 0.1667, 0.6667, 0.4552], ["N", 0.3333, 1.0, 0.4552], ["N", 0.1667, 0.1667, 0.4552], ["N", 0.3333, 0.5, 0.4552], ["N", 0.5, 0.8333, 0.4552], ["N", 0.5, 0.3333, 0.4552], ["N", 0.6667, 0.6667, 0.4552], ["N", 0.8333, 1.0, 0.4552], ["N", 0.6667, 0.1667, 0.4552], ["N", 0.8333, 0.5, 0.4552], ["N", 0.0, 0.8333, 0.4552], ["N", 1.0, 0.3333, 0.4552], ["Ga", 0.1667, 0.6667, 0.4152], ["Ga", 0.3333, 1.0, 0.4152], ["Ga", 0.1667, 0.1667, 0.4152], ["Ga", 0.3333, 0.5, 0.4152], ["Ga", 0.5, 0.8333, 0.4152], ["Ga", 0.5, 0.3333, 0.4152], ["Ga", 0.6667, 0.6667, 0.4152], ["Ga", 0.8333, 1.0, 0.4152], ["Ga", 0.6667, 0.1667, 0.4152], ["Ga", 0.8333, 0.5, 0.4152], ["Ga", 0.0, 0.8333, 0.4152], ["Ga", 1.0, 0.3333, 0.4152], ["N", 0.0, 0.5, 0.402], ["N", 0.1667, 0.8333, 0.402], ["N", 0.0, 0.0, 0.402], ["N", 0.1667, 0.3333, 0.402], ["N", 0.3333, 0.6667, 0.402], ["N", 0.3333, 0.1667, 0.402], ["N", 0.5, 0.5, 0.402], ["N", 0.6667, 0.8333, 0.402], ["N", 0.5, 0.0, 0.402], ["N", 0.6667, 0.3333, 0.402], ["N", 0.8333, 0.6667, 0.402], ["N", 0.8333, 0.1667, 0.402], ["Ga", 0.0, 0.5, 0.362], ["Ga", 0.1667, 0.8333, 0.362], ["Ga", 0.0, 0.0, 0.362], ["Ga", 0.1667, 0.3333, 0.362], ["Ga", 0.3333, 0.6667, 0.362], ["Ga", 0.3333, 0.1667, 0.362], ["Ga", 0.5, 0.5, 0.362], ["Ga", 0.6667, 0.8333, 0.362], ["Ga", 0.5, 0.0, 0.362], ["Ga", 0.6667, 0.3333, 0.362], ["Ga", 0.8333, 0.6667, 0.362], ["Ga", 0.8333, 0.1667, 0.362], ["N", 0.1667, 0.6667, 0.3488], ["N", 0.3333, 1.0, 0.3488], ["N", 0.1667, 0.1667, 0.3488], ["N", 0.3333, 0.5, 0.3488], ["N", 0.5, 0.8333, 0.3488], ["N", 0.5, 0.3333, 0.3488], ["N", 0.6667, 0.6667, 0.3488], ["N", 0.8333, 1.0, 0.3488], ["N", 0.6667, 0.1667, 0.3488], ["N", 0.8333, 0.5, 0.3488], ["N", 0.0, 0.8333, 0.3488], ["N", 1.0, 0.3333, 0.3488], ["H", 0.3333, 1.0, 0.3279], ["H", 0.1667, 0.1667, 0.3279], ["H", 0.3333, 0.5, 0.3279], ["H", 0.5, 0.8333, 0.3279], ["H", 0.6667, 0.6667, 0.3279], ["H", 0.6667, 0.1667, 0.3279], ["H", 0.8333, 0.5, 0.3279], ["H", 0.0, 0.8333, 0.3279], ["H", 1.0, 0.3333, 0.3279], ["Ga", 0.9937, 0.4965, 0.0006], ["Ga", 0.1566, 0.829, 0.001], ["Ga", 0.9924, 0.0011, 0.0007], ["Ga", 0.1669, 0.3299, 0.9993], ["Ga", 0.324, 0.6578, 0.9993], ["Ga", 0.3288, 0.1672, 0.002], ["Ga", 0.4956, 0.5019, 0.9995], ["Ga", 0.6603, 0.8311, 0.0062], ["Ga", 0.4912, 0.008, 0.9991], ["Ga", 0.67, 0.3389, 0.0008], ["Ga", 0.8337, 0.6702, 0.9973], ["Ga", 0.8283, 0.1662, 0.0006], ["N", 0.1627, 0.6638, 0.0129], ["N", 0.3232, 0.9968, 0.0138], ["N", 0.1615, 0.1639, 0.0139], ["N", 0.3302, 0.4992, 0.0145], ["N", 0.4916, 0.8343, 0.0099], ["N", 0.4989, 0.3353, 0.012], ["N", 0.6648, 0.6657, 0.0125], ["N", 0.8251, 0.9985, 0.0144], ["N", 0.6622, 0.1665, 0.0129], ["N", 0.8334, 0.5059, 0.0141], ["N", 0.9946, 0.8367, 0.0133], ["N", 0.9994, 0.3309, 0.0126], ["Ga", 0.166, 0.6659, 0.0531], ["Ga", 0.3315, 0.9992, 0.0536], ["Ga", 0.166, 0.1668, 0.0536], ["Ga", 0.3327, 0.4995, 0.0536], ["Ga", 0.497, 0.8333, 0.0533], ["Ga", 0.5003, 0.3341, 0.053], ["Ga", 0.6673, 0.6646, 0.0534], ["Ga", 0.8341, 0.0012, 0.0543], ["Ga", 0.6664, 0.1669, 0.0531], ["Ga", 0.834, 0.5015, 0.0534], ["Ga", 0.999, 0.8335, 0.0531], ["Ga", 0.001, 0.3335, 0.0529], ["N", 0.0, 0.5, 0.0663], ["N", 0.1667, 0.8333, 0.0663], ["N", 0.0, 0.0, 0.0663], ["N", 0.1667, 0.3333, 0.0663], ["N", 0.3333, 0.6667, 0.0663], ["N", 0.3333, 0.1667, 0.0663], ["N", 0.5, 0.5, 0.0663], ["N", 0.6667, 0.8333, 0.0663], ["N", 0.5, 0.0, 0.0663], ["N", 0.6667, 0.3333, 0.0663], ["N", 0.8333, 0.6667, 0.0663], ["N", 0.8333, 0.1667, 0.0663], ["Ga", 0.0, 0.5, 0.1064], ["Ga", 0.1667, 0.8333, 0.1064], ["Ga", 0.0, 0.0, 0.1064], ["Ga", 0.1667, 0.3333, 0.1064], ["Ga", 0.3333, 0.6667, 0.1064], ["Ga", 0.3333, 0.1667, 0.1064], ["Ga", 0.5, 0.5, 0.1064], ["Ga", 0.6667, 0.8333, 0.1064], ["Ga", 0.5, 0.0, 0.1064], ["Ga", 0.6667, 0.3333, 0.1064], ["Ga", 0.8333, 0.6667, 0.1064], ["Ga", 0.8333, 0.1667, 0.1064], ["N", 0.1667, 0.6667, 0.1195], ["N", 0.3333, 1.0, 0.1195], ["N", 0.1667, 0.1667, 0.1195], ["N", 0.3333, 0.5, 0.1195], ["N", 0.5, 0.8333, 0.1195], ["N", 0.5, 0.3333, 0.1195], ["N", 0.6667, 0.6667, 0.1195], ["N", 0.8333, 1.0, 0.1195], ["N", 0.6667, 0.1667, 0.1195], ["N", 0.8333, 0.5, 0.1195], ["N", 0.0, 0.8333, 0.1195], ["N", 1.0, 0.3333, 0.1195], ["Ga", 0.1667, 0.6667, 0.1596], ["Ga", 0.3333, 1.0, 0.1596], ["Ga", 0.1667, 0.1667, 0.1596], ["Ga", 0.3333, 0.5, 0.1596], ["Ga", 0.5, 0.8333, 0.1596], ["Ga", 0.5, 0.3333, 0.1596], ["Ga", 0.6667, 0.6667, 0.1596], ["Ga", 0.8333, 1.0, 0.1596], ["Ga", 0.6667, 0.1667, 0.1596], ["Ga", 0.8333, 0.5, 0.1596], ["Ga", 0.0, 0.8333, 0.1596], ["Ga", 1.0, 0.3333, 0.1596], ["N", 0.0, 0.5, 0.1727], ["N", 0.1667, 0.8333, 0.1727], ["N", 0.0, 0.0, 0.1727], ["N", 0.1667, 0.3333, 0.1727], ["N", 0.3333, 0.6667, 0.1727], ["N", 0.3333, 0.1667, 0.1727], ["N", 0.5, 0.5, 0.1727], ["N", 0.6667, 0.8333, 0.1727], ["N", 0.5, 0.0, 0.1727], ["N", 0.6667, 0.3333, 0.1727], ["N", 0.8333, 0.6667, 0.1727], ["N", 0.8333, 0.1667, 0.1727], ["Ga", 0.0, 0.5, 0.2128], ["Ga", 0.1667, 0.8333, 0.2128], ["Ga", 0.0, 0.0, 0.2128], ["Ga", 0.1667, 0.3333, 0.2128], ["Ga", 0.3333, 0.6667, 0.2128], ["Ga", 0.3333, 0.1667, 0.2128], ["Ga", 0.5, 0.5, 0.2128], ["Ga", 0.6667, 0.8333, 0.2128], ["Ga", 0.5, 0.0, 0.2128], ["Ga", 0.6667, 0.3333, 0.2128], ["Ga", 0.8333, 0.6667, 0.2128], ["Ga", 0.8333, 0.1667, 0.2128], ["N", 0.1667, 0.6667, 0.2259], ["N", 0.3333, 1.0, 0.2259], ["N", 0.1667, 0.1667, 0.2259], ["N", 0.3333, 0.5, 0.2259], ["N", 0.5, 0.8333, 0.2259], ["N", 0.5, 0.3333, 0.2259], ["N", 0.6667, 0.6667, 0.2259], ["N", 0.8333, 1.0, 0.2259], ["N", 0.6667, 0.1667, 0.2259], ["N", 0.8333, 0.5, 0.2259], ["N", 0.0, 0.8333, 0.2259], ["N", 1.0, 0.3333, 0.2259], ["H", 0.3333, 1.0, 0.2468], ["H", 0.1667, 0.1667, 0.2468], ["H", 0.3333, 0.5, 0.2468], ["H", 0.5, 0.8333, 0.2468], ["H", 0.6667, 0.6667, 0.2468], ["H", 0.6667, 0.1667, 0.2468], ["H", 0.8333, 0.5, 0.2468], ["H", 0.0, 0.8333, 0.2468], ["H", 1.0, 0.3333, 0.2468], ["O", 0.1668, 0.2669, 0.7479], ["B", 0.531, 0.4626, 0.7622], ["B", 0.3415, 0.9438, 0.858], ["O", 0.734, 0.665, 0.8949], ["B", 0.5168, 0.1866, 0.6202], ["O", 0.0592, 0.8362, 0.6963], ["N", 0.4793, 0.3134, 0.7616], ["O", 0.6752, 0.9318, 0.8649], ["O", 0.9301, 0.8947, 0.8447], ["O", 0.304, 0.8057, 0.9166], ["O", 0.6455, 0.3046, 0.6114], ["N", 0.2688, 0.5824, 0.7081], ["N", 0.627, 0.2099, 0.7784], ["Sc", 0.8221, 0.1187, 0.8441], ["B", 0.155, 0.281, 0.8577], ["N", 0.7557, 0.0209, 0.6624], ["Sc", 0.8053, 0.8465, 0.8795], ["O", 0.8541, 0.5323, 0.6661], ["B", 0.2914, 0.9115, 0.7664], ["Sc", 0.7918, 0.5851, 0.9223], ["Sc", 0.6657, 0.4325, 0.6442], ["O", 0.9243, 0.0986, 0.7485], ["B", 0.4496, 0.0321, 0.7264], ["O", 0.1821, 0.1708, 0.9242], ["O", 0.5383, 0.9799, 0.7237], ["O", 0.7492, 0.6522, 0.6388], ["O", 0.0107, 0.2141, 0.8622], ["N", 0.7593, 0.7563, 0.8107], ["B", 0.3694, 0.0752, 0.95], ["O", 0.9676, 0.4719, 0.9625], ["B", 0.6915, 0.6423, 0.798], ["N", 0.7123, 0.218, 0.8299], ["N", 0.2358, 0.2151, 0.8536], ["N", 0.1515, 0.8413, 0.6124], ["N", 0.4693, 0.0486, 0.6126], ["O", 0.3215, 0.9598, 0.7381], ["O", 0.4928, 0.8631, 0.653], ["B", 0.9311, 0.4868, 0.6807], ["B", 0.0394, 0.1963, 0.7351], ["B", 0.8327, 0.4078, 0.9515], ["Sc", 0.9164, 0.3028, 0.9053], ["B", 0.1428, 0.2212, 0.6887], ["O", 0.5146, 0.2496, 0.8115], ["B", 0.2361, 0.5731, 0.6312], ["N", 0.0285, 0.5727, 0.7006], ["Sc", 0.4123, 0.1807, 0.6798], ["B", 0.8466, 0.8898, 0.8221], ["N", 0.7379, 0.9541, 0.7139], ["O", 0.614, 0.6662, 0.6854], ["N", 0.9955, 0.9791, 0.8967], ["O", 0.4861, 0.1643, 0.7177], ["N", 0.2747, 0.9617, 0.8346], ["B", 0.1733, 0.4727, 0.8805], ["B", 0.146, 0.5833, 0.7068], ["B", 0.5098, 0.5396, 0.6783], ["Sc", 0.2722, 0.1435, 0.7457], ["N", 0.4886, 0.5341, 0.7439], ["O", 0.2548, 0.2163, 0.6995], ["O", 0.2378, 0.6108, 0.6583], ["O", 0.4565, 0.0495, 0.9643], ["O", 0.8347, 0.1546, 0.9629], ["B", 0.2975, 0.5747, 0.6798], ["B", 0.0555, 0.8581, 0.7251], ["O", 0.9528, 0.2123, 0.6134], ["O", 0.826, 0.4049, 0.9231], ["Sc", 0.2925, 0.487, 0.7481], ["B", 0.6335, 0.2184, 0.8084], ["B", 0.5348, 0.8731, 0.8569], ["O", 0.4877, 0.4889, 0.8276], ["O", 0.3155, 0.1628, 0.9618], ["O", 0.0438, 0.8827, 0.652], ["N", 0.2224, 0.4392, 0.8584], ["B", 0.6205, 0.9409, 0.6564], ["Sc", 0.8514, 0.7203, 0.6762], ["O", 0.1275, 0.209, 0.6603], ["O", 0.4635, 0.7488, 0.8448], ["O", 0.4683, 0.9523, 0.8607], ["N", 0.2704, 0.0124, 0.7817], ["Sc", 0.953, 0.0551, 0.6433], ["O", 0.9717, 0.4402, 0.6105], ["Sc", 0.6523, 0.7049, 0.7273], ["B", 0.9973, 0.7337, 0.9504], ["B", 0.143, 0.907, 0.6738], ["O", 0.4466, 0.2354, 0.6374], ["Sc", 0.3677, 0.565, 0.8282], ["O", 0.9527, 0.1439, 0.9242], ["O", 0.8846, 0.924, 0.6796], ["B", 0.9205, 0.112, 0.9524], ["O", 0.3289, 0.0345, 0.924], ["Sc", 0.6731, 0.3051, 0.7425], ["O", 0.6382, 0.2536, 0.6714], ["Sc", 0.4526, 0.3226, 0.8461], ["N", 0.2862, 0.9765, 0.6696], ["O", 0.2649, 0.9344, 0.8815], ["O", 0.8281, 0.4929, 0.7437], ["N", 0.7637, 0.192, 0.71], ["N", 0.5301, 0.5218, 0.6157], ["B", 0.0232, 0.3567, 0.6177], ["O", 0.3762, 0.5162, 0.6706], ["O", 0.4719, 0.5381, 0.963], ["O", 0.0945, 0.9862, 0.7336], ["N", 0.1096, 0.4844, 0.9023], ["O", 0.8467, 0.0082, 0.8152], ["B", 0.2742, 0.9883, 0.8087], ["O", 0.605, 0.3041, 0.8646], ["B", 0.8789, 0.6228, 0.7338], ["O", 0.0017, 0.7407, 0.7412], ["O", 0.2826, 0.5862, 0.9622], ["O", 0.2999, 0.6749, 0.6126], ["B", 0.525, 0.2559, 0.7829], ["O", 0.1701, 0.4277, 0.6249], ["B", 0.8233, 0.9679, 0.7399], ["O", 0.5183, 0.423, 0.6721], ["B", 0.3027, 0.9198, 0.9088], ["O", 0.0116, 0.9687, 0.6115], ["B", 0.6928, 0.2582, 0.8576], ["O", 0.7861, 0.85, 0.7525], ["O", 0.9783, 0.0424, 0.9645], ["B", 0.0737, 0.8946, 0.6235], ["N", 0.8972, 0.3404, 0.6772], ["O", 0.6453, 0.5387, 0.7804], ["B", 0.2372, 0.2253, 0.9489], ["B", 0.747, 0.2567, 0.6838], ["O", 0.1264, 0.7888, 0.9637], ["O", 0.2772, 0.2723, 0.6005], ["B", 0.676, 0.0438, 0.7163], ["O", 0.7808, 0.2403, 0.8759], ["N", 0.2295, 0.3389, 0.9617], ["B", 0.2885, 0.6801, 0.7821], ["N", 0.2916, 0.7934, 0.7743], ["N", 0.0302, 0.2305, 0.7055], ["Sc", 0.1231, 0.0086, 0.8635], ["Sc", 0.35, 0.3632, 0.6357], ["B", 0.3313, 0.4883, 0.9603], ["O", 0.7082, 0.3617, 0.9641], ["Sc", 0.3285, 0.8821, 0.6364], ["B", 0.7917, 0.9641, 0.6865], ["N", 0.8597, 0.6907, 0.9596], ["O", 0.0075, 0.6939, 0.9234], ["Sc", 0.1564, 0.6341, 0.9332], ["N", 0.2889, 0.5607, 0.7865], ["B", 0.9163, 0.2571, 0.6987], ["B", 0.0451, 0.0902, 0.9144], ["O", 0.7943, 0.6466, 0.7153], ["O", 0.6778, 0.7868, 0.6123], ["B", 0.6494, 0.6588, 0.6223]]}, "structure_after_r2scan": {"lattice_angstrom": [[9.567, 5.524, 0.0], [-9.567, 5.524, 0.0], [0.0, 0.0, 48.815]], "sites_fractional": [["Ga", 0.0028, 0.4996, 0.5741], ["Ga", 0.1688, 0.8372, 0.5751], ["Ga", 0.9994, 0.9944, 0.573], ["Ga", 0.1828, 0.3278, 0.5752], ["Ga", 0.3311, 0.6677, 0.5746], ["Ga", 0.3277, 0.1734, 0.5747], ["Ga", 0.5015, 0.4986, 0.5781], ["Ga", 0.6644, 0.8289, 0.5762], ["Ga", 0.5014, 0.0118, 0.5772], ["Ga", 0.6683, 0.3315, 0.5739], ["Ga", 0.8326, 0.6666, 0.5676], ["Ga", 0.8494, 0.1748, 0.5756], ["N", 0.1656, 0.6683, 0.5614], ["N", 0.3338, 0.0066, 0.5613], ["N", 0.1582, 0.1571, 0.5588], ["N", 0.3386, 0.5038, 0.5625], ["N", 0.5005, 0.8388, 0.564], ["N", 0.5025, 0.3346, 0.5619], ["N", 0.6651, 0.6653, 0.5607], ["N", 0.8318, 0.9987, 0.5634], ["N", 0.6779, 0.1691, 0.5625], ["N", 0.8345, 0.4992, 0.5617], ["N", 0.9994, 0.8304, 0.5599], ["N", 0.014, 0.3369, 0.5613], ["Ga", 0.1666, 0.6672, 0.5217], ["Ga", 0.3336, 0.0016, 0.522], ["Ga", 0.1661, 0.166, 0.5203], ["Ga", 0.334, 0.5003, 0.5223], ["Ga", 0.5, 0.8349, 0.5228], ["Ga", 0.4996, 0.3337, 0.522], ["Ga", 0.6641, 0.666, 0.521], ["Ga", 0.8328, 0.0001, 0.5223], ["Ga", 0.6679, 0.1658, 0.5222], ["Ga", 0.8334, 0.4983, 0.5208], ["Ga", 0.0019, 0.8347, 0.5203], ["Ga", 0.0025, 0.3333, 0.5217], ["N", 0.0, 0.5, 0.5085], ["N", 0.1667, 0.8333, 0.5085], ["N", 0.0, 0.0, 0.5085], ["N", 0.1667, 0.3333, 0.5085], ["N", 0.3333, 0.6667, 0.5085], ["N", 0.3333, 0.1667, 0.5085], ["N", 0.5, 0.5, 0.5085], ["N", 0.6667, 0.8333, 0.5085], ["N", 0.5, 0.0, 0.5085], ["N", 0.6667, 0.3333, 0.5085], ["N", 0.8333, 0.6667, 0.5085], ["N", 0.8333, 0.1667, 0.5085], ["Ga", 0.0, 0.5, 0.4684], ["Ga", 0.1667, 0.8333, 0.4684], ["Ga", 0.0, 0.0, 0.4684], ["Ga", 0.1667, 0.3333, 0.4684], ["Ga", 0.3333, 0.6667, 0.4684], ["Ga", 0.3333, 0.1667, 0.4684], ["Ga", 0.5, 0.5, 0.4684], ["Ga", 0.6667, 0.8333, 0.4684], ["Ga", 0.5, 0.0, 0.4684], ["Ga", 0.6667, 0.3333, 0.4684], ["Ga", 0.8333, 0.6667, 0.4684], ["Ga", 0.8333, 0.1667, 0.4684], ["N", 0.1667, 0.6667, 0.4552], ["N", 0.3333, 1.0, 0.4552], ["N", 0.1667, 0.1667, 0.4552], ["N", 0.3333, 0.5, 0.4552], ["N", 0.5, 0.8333, 0.4552], ["N", 0.5, 0.3333, 0.4552], ["N", 0.6667, 0.6667, 0.4552], ["N", 0.8333, 1.0, 0.4552], ["N", 0.6667, 0.1667, 0.4552], ["N", 0.8333, 0.5, 0.4552], ["N", 0.0, 0.8333, 0.4552], ["N", 1.0, 0.3333, 0.4552], ["Ga", 0.1667, 0.6667, 0.4152], ["Ga", 0.3333, 1.0, 0.4152], ["Ga", 0.1667, 0.1667, 0.4152], ["Ga", 0.3333, 0.5, 0.4152], ["Ga", 0.5, 0.8333, 0.4152], ["Ga", 0.5, 0.3333, 0.4152], ["Ga", 0.6667, 0.6667, 0.4152], ["Ga", 0.8333, 1.0, 0.4152], ["Ga", 0.6667, 0.1667, 0.4152], ["Ga", 0.8333, 0.5, 0.4152], ["Ga", 0.0, 0.8333, 0.4152], ["Ga", 1.0, 0.3333, 0.4152], ["N", 0.0, 0.5, 0.402], ["N", 0.1667, 0.8333, 0.402], ["N", 0.0, 0.0, 0.402], ["N", 0.1667, 0.3333, 0.402], ["N", 0.3333, 0.6667, 0.402], ["N", 0.3333, 0.1667, 0.402], ["N", 0.5, 0.5, 0.402], ["N", 0.6667, 0.8333, 0.402], ["N", 0.5, 0.0, 0.402], ["N", 0.6667, 0.3333, 0.402], ["N", 0.8333, 0.6667, 0.402], ["N", 0.8333, 0.1667, 0.402], ["Ga", 0.0, 0.5, 0.362], ["Ga", 0.1667, 0.8333, 0.362], ["Ga", 0.0, 0.0, 0.362], ["Ga", 0.1667, 0.3333, 0.362], ["Ga", 0.3333, 0.6667, 0.362], ["Ga", 0.3333, 0.1667, 0.362], ["Ga", 0.5, 0.5, 0.362], ["Ga", 0.6667, 0.8333, 0.362], ["Ga", 0.5, 0.0, 0.362], ["Ga", 0.6667, 0.3333, 0.362], ["Ga", 0.8333, 0.6667, 0.362], ["Ga", 0.8333, 0.1667, 0.362], ["N", 0.1667, 0.6667, 0.3488], ["N", 0.3333, 1.0, 0.3488], ["N", 0.1667, 0.1667, 0.3488], ["N", 0.3333, 0.5, 0.3488], ["N", 0.5, 0.8333, 0.3488], ["N", 0.5, 0.3333, 0.3488], ["N", 0.6667, 0.6667, 0.3488], ["N", 0.8333, 1.0, 0.3488], ["N", 0.6667, 0.1667, 0.3488], ["N", 0.8333, 0.5, 0.3488], ["N", 0.0, 0.8333, 0.3488], ["N", 1.0, 0.3333, 0.3488], ["H", 0.3333, 1.0, 0.3279], ["H", 0.1667, 0.1667, 0.3279], ["H", 0.3333, 0.5, 0.3279], ["H", 0.5, 0.8333, 0.3279], ["H", 0.6667, 0.6667, 0.3279], ["H", 0.6667, 0.1667, 0.3279], ["H", 0.8333, 0.5, 0.3279], ["H", 0.0, 0.8333, 0.3279], ["H", 1.0, 0.3333, 0.3279], ["Ga", 0.9973, 0.4971, 0.0004], ["Ga", 0.1594, 0.8297, 0.001], ["Ga", 0.9958, 0.0012, 0.0003], ["Ga", 0.1692, 0.3297, 0.999], ["Ga", 0.3265, 0.6574, 0.9995], ["Ga", 0.3317, 0.1671, 0.0014], ["Ga", 0.4988, 0.5019, 0.9993], ["Ga", 0.6635, 0.8315, 0.0054], ["Ga", 0.4944, 0.0091, 0.9992], ["Ga", 0.6749, 0.3383, 0.9995], ["Ga", 0.8378, 0.6702, 0.9964], ["Ga", 0.8317, 0.1656, 0.0], ["N", 0.1657, 0.6643, 0.0132], ["N", 0.3259, 0.9975, 0.014], ["N", 0.1652, 0.1647, 0.0139], ["N", 0.333, 0.4986, 0.0147], ["N", 0.4945, 0.8348, 0.0102], ["N", 0.5032, 0.3352, 0.0116], ["N", 0.6679, 0.6661, 0.0123], ["N", 0.828, 0.9981, 0.0143], ["N", 0.666, 0.1666, 0.013], ["N", 0.8361, 0.5056, 0.0139], ["N", 0.9969, 0.8368, 0.0134], ["N", 0.0018, 0.3307, 0.0127], ["Ga", 0.1661, 0.6658, 0.053], ["Ga", 0.3316, 0.9994, 0.0534], ["Ga", 0.1664, 0.1669, 0.0533], ["Ga", 0.3328, 0.4992, 0.0534], ["Ga", 0.4974, 0.8335, 0.0528], ["Ga", 0.5011, 0.334, 0.0524], ["Ga", 0.6677, 0.6647, 0.053], ["Ga", 0.8342, 0.0012, 0.054], ["Ga", 0.6671, 0.1672, 0.0528], ["Ga", 0.8341, 0.5014, 0.0529], ["Ga", 0.999, 0.8335, 0.0528], ["Ga", 0.0012, 0.3335, 0.0526], ["N", 0.0, 0.5, 0.0663], ["N", 0.1667, 0.8333, 0.0663], ["N", 0.0, 0.0, 0.0663], ["N", 0.1667, 0.3333, 0.0663], ["N", 0.3333, 0.6667, 0.0663], ["N", 0.3333, 0.1667, 0.0663], ["N", 0.5, 0.5, 0.0663], ["N", 0.6667, 0.8333, 0.0663], ["N", 0.5, 0.0, 0.0663], ["N", 0.6667, 0.3333, 0.0663], ["N", 0.8333, 0.6667, 0.0663], ["N", 0.8333, 0.1667, 0.0663], ["Ga", 0.0, 0.5, 0.1064], ["Ga", 0.1667, 0.8333, 0.1064], ["Ga", 0.0, 0.0, 0.1064], ["Ga", 0.1667, 0.3333, 0.1064], ["Ga", 0.3333, 0.6667, 0.1064], ["Ga", 0.3333, 0.1667, 0.1064], ["Ga", 0.5, 0.5, 0.1064], ["Ga", 0.6667, 0.8333, 0.1064], ["Ga", 0.5, 0.0, 0.1064], ["Ga", 0.6667, 0.3333, 0.1064], ["Ga", 0.8333, 0.6667, 0.1064], ["Ga", 0.8333, 0.1667, 0.1064], ["N", 0.1667, 0.6667, 0.1195], ["N", 0.3333, 1.0, 0.1195], ["N", 0.1667, 0.1667, 0.1195], ["N", 0.3333, 0.5, 0.1195], ["N", 0.5, 0.8333, 0.1195], ["N", 0.5, 0.3333, 0.1195], ["N", 0.6667, 0.6667, 0.1195], ["N", 0.8333, 1.0, 0.1195], ["N", 0.6667, 0.1667, 0.1195], ["N", 0.8333, 0.5, 0.1195], ["N", 0.0, 0.8333, 0.1195], ["N", 1.0, 0.3333, 0.1195], ["Ga", 0.1667, 0.6667, 0.1596], ["Ga", 0.3333, 1.0, 0.1596], ["Ga", 0.1667, 0.1667, 0.1596], ["Ga", 0.3333, 0.5, 0.1596], ["Ga", 0.5, 0.8333, 0.1596], ["Ga", 0.5, 0.3333, 0.1596], ["Ga", 0.6667, 0.6667, 0.1596], ["Ga", 0.8333, 1.0, 0.1596], ["Ga", 0.6667, 0.1667, 0.1596], ["Ga", 0.8333, 0.5, 0.1596], ["Ga", 0.0, 0.8333, 0.1596], ["Ga", 1.0, 0.3333, 0.1596], ["N", 0.0, 0.5, 0.1727], ["N", 0.1667, 0.8333, 0.1727], ["N", 0.0, 0.0, 0.1727], ["N", 0.1667, 0.3333, 0.1727], ["N", 0.3333, 0.6667, 0.1727], ["N", 0.3333, 0.1667, 0.1727], ["N", 0.5, 0.5, 0.1727], ["N", 0.6667, 0.8333, 0.1727], ["N", 0.5, 0.0, 0.1727], ["N", 0.6667, 0.3333, 0.1727], ["N", 0.8333, 0.6667, 0.1727], ["N", 0.8333, 0.1667, 0.1727], ["Ga", 0.0, 0.5, 0.2128], ["Ga", 0.1667, 0.8333, 0.2128], ["Ga", 0.0, 0.0, 0.2128], ["Ga", 0.1667, 0.3333, 0.2128], ["Ga", 0.3333, 0.6667, 0.2128], ["Ga", 0.3333, 0.1667, 0.2128], ["Ga", 0.5, 0.5, 0.2128], ["Ga", 0.6667, 0.8333, 0.2128], ["Ga", 0.5, 0.0, 0.2128], ["Ga", 0.6667, 0.3333, 0.2128], ["Ga", 0.8333, 0.6667, 0.2128], ["Ga", 0.8333, 0.1667, 0.2128], ["N", 0.1667, 0.6667, 0.2259], ["N", 0.3333, 1.0, 0.2259], ["N", 0.1667, 0.1667, 0.2259], ["N", 0.3333, 0.5, 0.2259], ["N", 0.5, 0.8333, 0.2259], ["N", 0.5, 0.3333, 0.2259], ["N", 0.6667, 0.6667, 0.2259], ["N", 0.8333, 1.0, 0.2259], ["N", 0.6667, 0.1667, 0.2259], ["N", 0.8333, 0.5, 0.2259], ["N", 0.0, 0.8333, 0.2259], ["N", 1.0, 0.3333, 0.2259], ["H", 0.3333, 1.0, 0.2468], ["H", 0.1667, 0.1667, 0.2468], ["H", 0.3333, 0.5, 0.2468], ["H", 0.5, 0.8333, 0.2468], ["H", 0.6667, 0.6667, 0.2468], ["H", 0.6667, 0.1667, 0.2468], ["H", 0.8333, 0.5, 0.2468], ["H", 0.0, 0.8333, 0.2468], ["H", 1.0, 0.3333, 0.2468], ["O", 0.2065, 0.2894, 0.7442], ["B", 0.5612, 0.4979, 0.7633], ["B", 0.3814, 0.9698, 0.8594], ["O", 0.7565, 0.6676, 0.8924], ["B", 0.5257, 0.1964, 0.6211], ["O", 0.0685, 0.8567, 0.696], ["N", 0.5147, 0.3499, 0.7628], ["O", 0.7054, 0.9425, 0.8639], ["O", 0.9761, 0.9102, 0.8418], ["O", 0.3244, 0.8158, 0.9191], ["O", 0.6531, 0.3134, 0.6118], ["N", 0.29, 0.6034, 0.7069], ["N", 0.6657, 0.2462, 0.7786], ["Sc", 0.845, 0.136, 0.8448], ["B", 0.1735, 0.3026, 0.8601], ["N", 0.7522, 0.0281, 0.664], ["Sc", 0.8254, 0.8425, 0.8737], ["O", 0.8708, 0.5529, 0.6662], ["B", 0.3103, 0.9173, 0.7695], ["Sc", 0.8107, 0.586, 0.9198], ["Sc", 0.6831, 0.4445, 0.6456], ["O", 0.9643, 0.1238, 0.7475], ["B", 0.4589, 0.0364, 0.7284], ["O", 0.1876, 0.1716, 0.9236], ["O", 0.5621, 0.0045, 0.723], ["O", 0.7575, 0.6618, 0.6383], ["O", 0.0288, 0.2457, 0.8675], ["N", 0.7682, 0.7819, 0.8162], ["B", 0.3774, 0.0814, 0.95], ["O", 0.9819, 0.4765, 0.9628], ["B", 0.7107, 0.675, 0.8006], ["N", 0.7285, 0.2269, 0.8307], ["N", 0.245, 0.2281, 0.8557], ["N", 0.1556, 0.8487, 0.6125], ["N", 0.4744, 0.0577, 0.6131], ["O", 0.3412, 0.9417, 0.7409], ["O", 0.4907, 0.8642, 0.6541], ["B", 0.9525, 0.5107, 0.6805], ["B", 0.0752, 0.2197, 0.7327], ["B", 0.849, 0.4089, 0.9506], ["Sc", 0.9409, 0.306, 0.9019], ["B", 0.1484, 0.2445, 0.6832], ["O", 0.5476, 0.2788, 0.8116], ["B", 0.2358, 0.5741, 0.63], ["N", 0.0529, 0.6017, 0.6993], ["Sc", 0.4217, 0.1903, 0.6817], ["B", 0.8839, 0.9162, 0.8223], ["N", 0.7635, 0.9806, 0.7154], ["O", 0.6345, 0.6907, 0.6857], ["N", 0.0038, 0.9829, 0.8947], ["O", 0.4753, 0.166, 0.7218], ["N", 0.3302, 0.0124, 0.8367], ["B", 0.1979, 0.4957, 0.8808], ["B", 0.1694, 0.6091, 0.7057], ["B", 0.5325, 0.5639, 0.6781], ["Sc", 0.3079, 0.1656, 0.7512], ["N", 0.5159, 0.5642, 0.7442], ["O", 0.2753, 0.253, 0.6872], ["O", 0.2389, 0.6051, 0.6572], ["O", 0.4656, 0.0608, 0.9653], ["O", 0.8392, 0.1499, 0.963], ["B", 0.3131, 0.5881, 0.6788], ["B", 0.0831, 0.885, 0.7247], ["O", 0.9418, 0.2146, 0.6125], ["O", 0.8483, 0.4102, 0.9226], ["Sc", 0.3169, 0.5096, 0.7471], ["B", 0.6617, 0.2428, 0.8088], ["B", 0.5636, 0.8864, 0.8575], ["O", 0.5031, 0.4954, 0.8289], ["O", 0.3174, 0.1633, 0.9619], ["O", 0.0533, 0.8984, 0.6517], ["N", 0.247, 0.46, 0.859], ["B", 0.6181, 0.9453, 0.6581], ["Sc", 0.8613, 0.7353, 0.6766], ["O", 0.1051, 0.2193, 0.6562], ["O", 0.485, 0.7601, 0.8466], ["O", 0.5034, 0.9701, 0.8624], ["N", 0.3107, 0.0366, 0.783], ["Sc", 0.9413, 0.0541, 0.6423], ["O", 0.9625, 0.4433, 0.6104], ["Sc", 0.6767, 0.7344, 0.728], ["B", 0.0065, 0.7388, 0.9501], ["B", 0.1518, 0.923, 0.6735], ["O", 0.4618, 0.2458, 0.6395], ["Sc", 0.3911, 0.58, 0.8284], ["O", 0.959, 0.1425, 0.924], ["O", 0.8913, 0.9382, 0.679], ["B", 0.9264, 0.1103, 0.9517], ["O", 0.3417, 0.0417, 0.9241], ["Sc", 0.6954, 0.3313, 0.7423], ["O", 0.653, 0.2748, 0.6749], ["Sc", 0.462, 0.3248, 0.8463], ["N", 0.2957, 0.988, 0.6699], ["O", 0.2919, 0.94, 0.8819], ["O", 0.8528, 0.5193, 0.7435], ["N", 0.789, 0.2174, 0.7115], ["N", 0.5346, 0.5289, 0.6161], ["B", 0.0151, 0.3597, 0.6169], ["O", 0.3995, 0.5389, 0.6694], ["O", 0.4755, 0.5367, 0.9632], ["O", 0.1454, 0.0192, 0.7318], ["N", 0.1312, 0.4994, 0.903], ["O", 0.8939, 0.0407, 0.8168], ["B", 0.3208, 0.0223, 0.8103], ["O", 0.6067, 0.2974, 0.866], ["B", 0.9021, 0.6497, 0.734], ["O", 0.0231, 0.7702, 0.7414], ["O", 0.289, 0.5882, 0.9629], ["O", 0.3048, 0.6803, 0.6122], ["B", 0.5647, 0.2936, 0.7834], ["O", 0.1634, 0.4314, 0.6217], ["B", 0.8565, 0.9942, 0.7403], ["O", 0.5451, 0.449, 0.6728], ["B", 0.3228, 0.9266, 0.9094], ["O", 0.0113, 0.972, 0.6108], ["B", 0.6984, 0.2566, 0.8586], ["O", 0.8191, 0.8764, 0.7531], ["O", 0.987, 0.0437, 0.9645], ["B", 0.0777, 0.9034, 0.6233], ["N", 0.9148, 0.3631, 0.6778], ["O", 0.6721, 0.5785, 0.7817], ["B", 0.2389, 0.2256, 0.9482], ["B", 0.7667, 0.2796, 0.6856], ["O", 0.1347, 0.7961, 0.9642], ["O", 0.2856, 0.2768, 0.6023], ["B", 0.7007, 0.0695, 0.7173], ["O", 0.7834, 0.2364, 0.8773], ["N", 0.2328, 0.3395, 0.9617], ["B", 0.2957, 0.6839, 0.7841], ["N", 0.2888, 0.7976, 0.782], ["N", 0.0537, 0.2556, 0.704], ["Sc", 0.1516, 0.0223, 0.864], ["Sc", 0.3629, 0.3669, 0.6386], ["B", 0.3351, 0.4885, 0.9602], ["O", 0.7235, 0.3583, 0.9635], ["Sc", 0.3322, 0.8904, 0.6374], ["B", 0.8002, 0.9784, 0.6873], ["N", 0.8671, 0.6883, 0.9591], ["O", 0.0229, 0.7038, 0.9233], ["Sc", 0.1686, 0.6414, 0.9332], ["N", 0.307, 0.5691, 0.7863], ["B", 0.9381, 0.2813, 0.6988], ["B", 0.0503, 0.091, 0.9129], ["O", 0.8145, 0.6709, 0.7158], ["O", 0.6834, 0.7953, 0.6126], ["B", 0.6552, 0.6655, 0.6223]]}, "definitions": "The barrier for holes is the channel's valence edge less the insulator's, and that for electrons is the insulator's conduction edge less the channel's. By our own rule, the glass's valence edge passes over one filled level for every 20 anions, which in oxides usually puts it 0.2 to 0.7 eV under the highest, and with nitrogen can put it further. Its conduction edge passes over up to as many empty levels that are spread over fewer than ten atoms.", "run_times": ["r²SCAN and HSE06 on the channel's crystal (4 atoms): 11 s on 16 vCPUs (Intel Xeon).", "melt, quench and vibrations of the glass with PET-MAD, 6 runs (129 atoms): 2,625 to 3,085 s each on 4 vCPUs (AMD EPYC).", "r²SCAN relaxation of the glass in the DFT code, 6 runs (129 atoms): 164 to 560 s each on 16 vCPUs (AMD EPYC, Intel Xeon).", "levels of the glass in the DFT code, once with HSE06 and twice with dielectric-dependent PBE0, 6 runs (129 atoms): 253 to 499 s each on 16 vCPUs (AMD EPYC).", "melt and quench of the insulator on the channel with PET-MAD, 10 runs (314 atoms): 795 to 2,002 s each on 16 vCPUs (AMD EPYC, Intel Xeon).", "r²SCAN relaxation of the stack in the DFT code, 10 runs (404 atoms): 683 to 1,502 s each on 16 vCPUs (AMD EPYC, Intel Xeon)."]}